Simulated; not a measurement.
{"formula": "Y3Ag4Zn4", "space_group": "Immm", "property": "electric field gradients and quadrupole couplings", "method": {"name": "r²SCAN", "program": "dft", "known_error": "In our tests on 74 crystals, 83 quadrupole couplings of various elements lay typically 10% from the measured ones, and within 25% four times in five, though small ones can be far off."}, "notes": ["The gradients are for atoms at rest. Vzz is the tensor's principal value of largest size. A coupling is the size of eQVzz/h, for the isotope's tabulated quadrupole moment Q (Stone, IAEA, INDC(NDS)-0833, 2021). A site's number counts its element's sites in the structure's order."], "caution": "Some of these results are doubtful; see the notes after them.", "values": {"sites": {"Y1": {"Vzz_1e21_V_per_m2": -4.12, "asymmetry": 0.0}, "Y2": {"Vzz_1e21_V_per_m2": -4.31, "asymmetry": 0.03}, "Ag1": {"Vzz_1e21_V_per_m2": 4.74, "asymmetry": 0.09}, "Ag2": {"Vzz_1e21_V_per_m2": 13.9, "asymmetry": 0.19}, "Zn1": {"Vzz_1e21_V_per_m2": 7.65, "asymmetry": 0.01, "Vzz_axis": "along a", "isotope": "67Zn", "quadrupole_coupling_size_MHz": 22.6, "highest_NQR_line_MHz": 6.77}, "Zn2": {"Vzz_1e21_V_per_m2": 4.51, "asymmetry": 0.13, "Vzz_axis": "along a", "isotope": "67Zn", "quadrupole_coupling_size_MHz": 13.3, "highest_NQR_line_MHz": 3.98}}}, "structure": {"cell": {"a": 3.583, "b": 4.516, "c": 27.447}, "sites": [["Y", "2a", 0, 0, 0], ["Y", "4j", 0.5, 0, 0.3583], ["Ag", "4i", 0, 0, 0.2602], ["Ag", "4j", 0.5, 0, 0.0937], ["Zn", "4i", 0, 0, 0.4542], ["Zn", "4j", 0.5, 0, 0.1881]], "relaxed_in": "r²SCAN", "starting_structure": "a calculated one from the Alexandria database"}, "ground_state": {"method": "r²SCAN", "program": "dft", "energy_above_hull_meV_per_atom": 64, "magnetic_order": "none"}, "notes_on_the_results": {"notes": ["At Y1, Y2, Ag1 and Ag2, a coarser mesh of k-points may change the gradient by up to a quarter, or by 0.04 × 10²¹ V/m² where it is small."]}, "run_times": {"this_property": ["r²SCAN single point with electric field gradients (11 atoms, 960 k-points): 18 s on 16 vCPUs (AMD EPYC).", "r²SCAN single point with electric field gradients (11 atoms, 392 k-points): 45 s on 4 vCPUs (AMD EPYC).", "Together these used 7.8 vCPU-minutes."]}}